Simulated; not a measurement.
{"material": "amorphous Si₀.₆P₀.₄O₂.₂ on monolayer WS₂", "family": "amorphous insulators on monolayer channels", "design": {"channel": "WS2", "host": "Si", "guest": "P", "share": 0.4, "nitrogen": 0}, "what": "one cell of amorphous Si₀.₆P₀.₄O₂.₂", "formula": "O77P14Si21", "method": "Quenched from the melt with the learned potential PET-MAD, which also gave the vibrations, and relaxed with its cell in r²SCAN (our DFT code). The gap with vibrations is from one snapshot, so its difference from the gap at rest is noisy. A gap is at Γ. It passes over one filled level for every 20 anions, and up to as many empty ones that are spread over fewer than ten atoms. The optical permittivity is from r²SCAN in VASP.", "check_against_measurements": {"summary": "This method failed its check, against 20 barriers for holes by photoemission on MoS₂ and WS₂ of one or more layers. A change of insulator was 1.31 eV off (root mean square), where 0.5 was allowed and predicting no change gives 1.28. The values were 1.0 eV off, and the worst, one each of TiO₂ and ZnO, 2.5 eV. Three changes of channel on silica were 0.95 eV off, against 0.57. Six conduction edges by internal photoemission were from 0.4 eV too low to 1.4 eV too high. These figures are from before hydrogen was tethered to the anions in the melt. The channel's gap, which the barrier for electrons subtracts, is unchecked, as are the density, the permittivity and the bonds.", "properties": {}}, "caveats": ["By our own rule, a cell is partly crystallised if its cations' strongest Bragg peak is over half a perfect crystal's. Glassy ones have 0.15 to 0.4 of it, and some lie between.", "The hybrid's gaps of these glasses can miss those of real films by about 2 eV either way. Silica's is 9.9 eV against a measured 8.9 (Afanas'ev and Stesmans, 2000)."], "quench_ps": 13.8, "partly_crystallised": false, "density_g_cm3": 2.018, "optical_permittivity_zz": 2.028, "gap_ev": {"r2scan": 5.517, "hse06": 6.587, "dielectric_dependent_pbe0": 9.858, "dielectric_dependent_pbe0_with_vibrations": 9.798}, "cations": {"P": {"anions_around": 4.0, "median_bond_angstrom": 1.566}, "Si": {"anions_around": 4.048, "median_bond_angstrom": 1.623}}, "largest_force_left_ev_angstrom": 0.067, "structure_from_learned_potential": {"lattice_angstrom": [[12.278, 0.0, 0.0], [0.0, 12.278, 0.0], [0.0, 0.0, 12.278]], "sites_fractional": [["O", 0.6193, 0.963, 0.5251], ["O", 0.3623, 0.4367, 0.5751], ["O", 0.6563, 0.3061, 0.2771], ["O", 0.9196, 0.4779, 0.5336], ["Si", 0.2257, 0.9948, 0.6992], ["Si", 0.4886, 0.0926, 0.1594], ["P", 0.8647, 0.532, 0.423], ["Si", 0.6242, 0.7947, 0.0592], ["O", 0.2544, 0.472, 0.0003], ["O", 0.9895, 0.2803, 0.4733], ["O", 0.0562, 0.1316, 0.9364], ["Si", 0.7125, 0.3361, 0.94], ["O", 0.5199, 0.9666, 0.1792], ["O", 0.9235, 0.6919, 0.0569], ["O", 0.7804, 0.333, 0.5828], ["Si", 0.7974, 0.1307, 0.8015], ["P", 0.5684, 0.395, 0.3109], ["O", 0.29, 0.9056, 0.7756], ["O", 0.2447, 0.9921, 0.3735], ["P", 0.8764, 0.4146, 0.6329], ["O", 0.0007, 0.1397, 0.1404], ["P", 0.9275, 0.1949, 0.2279], ["O", 0.2819, 0.1133, 0.6805], ["Si", 0.5377, 0.2806, 0.5139], ["O", 0.1233, 0.3024, 0.0552], ["O", 0.2973, 0.6772, 0.0049], ["Si", 0.1998, 0.5911, 0.0253], ["O", 0.8375, 0.638, 0.862], ["O", 0.6419, 0.5576, 0.8128], ["O", 0.7723, 0.6, 0.4518], ["O", 0.9256, 0.1269, 0.78], ["O", 0.7434, 0.1539, 0.6809], ["O", 0.8381, 0.8434, 0.9228], ["Si", 0.9674, 0.4466, 0.2769], ["O", 0.4563, 0.3387, 0.2814], ["O", 0.8248, 0.0203, 0.0329], ["O", 0.0794, 0.5822, 0.9648], ["O", 0.5086, 0.308, 0.6383], ["O", 0.7931, 0.4323, 0.9001], ["Si", 0.0945, 0.1732, 0.0527], ["Si", 0.6959, 0.2395, 0.1698], ["Si", 0.4058, 0.3782, 0.6841], ["O", 0.416, 0.1341, 0.2589], ["O", 0.4892, 0.8952, 0.7203], ["O", 0.026, 0.0727, 0.5185], ["O", 0.3002, 0.8057, 0.4538], ["O", 0.5707, 0.3871, 0.4401], ["O", 0.656, 0.9048, 0.9875], ["Si", 0.0162, 0.6011, 0.0847], ["O", 0.1088, 0.0128, 0.7565], ["Si", 0.2142, 0.3886, 0.3166], ["Si", 0.3805, 0.7352, 0.5329], ["O", 0.2557, 0.4103, 0.1933], ["O", 0.3486, 0.7501, 0.6604], ["O", 0.7525, 0.0108, 0.841], ["O", 0.5884, 0.3781, 0.9139], ["O", 0.5828, 0.5018, 0.2633], ["Si", 0.4205, 0.6888, 0.9615], ["P", 0.3929, 0.8327, 0.7497], ["O", 0.3116, 0.304, 0.7398], ["O", 0.4408, 0.2159, 0.455], ["Si", 0.831, 0.7168, 0.9673], ["O", 0.4493, 0.4631, 0.7722], ["P", 0.9709, 0.1634, 0.4654], ["O", 0.8484, 0.4275, 0.3475], ["O", 0.28, 0.4716, 0.3969], ["O", 0.5965, 0.1615, 0.1342], ["Si", 0.5394, 0.4913, 0.8633], ["O", 0.138, 0.6261, 0.1403], ["O", 0.2904, 0.1301, 0.8938], ["O", 0.2613, 0.2661, 0.3393], ["Si", 0.0546, 0.1235, 0.8053], ["P", 0.529, 0.9025, 0.4805], ["O", 0.2118, 0.1145, 0.0843], ["O", 0.4777, 0.5714, 0.9474], ["P", 0.7572, 0.2085, 0.5696], ["O", 0.1256, 0.2233, 0.7531], ["O", 0.2086, 0.2692, 0.5654], ["O", 0.5029, 0.7845, 0.5208], ["Si", 0.7718, 0.5334, 0.8178], ["P", 0.6107, 0.919, 0.2573], ["O", 0.6439, 0.8162, 0.1895], ["P", 0.289, 0.9333, 0.4654], ["P", 0.7722, 0.9501, 0.9529], ["P", 0.289, 0.5207, 0.5132], ["O", 0.415, 0.9669, 0.4907], ["O", 0.8063, 0.1729, 0.2026], ["O", 0.2274, 0.9425, 0.5769], ["O", 0.5376, 0.8728, 0.3529], ["P", 0.2269, 0.2298, 0.6754], ["O", 0.0883, 0.411, 0.3204], ["O", 0.4065, 0.7547, 0.8479], ["Si", 0.3881, 0.2359, 0.336], ["O", 0.8345, 0.1473, 0.4967], ["O", 0.963, 0.504, 0.1547], ["O", 0.4997, 0.7611, 0.0382], ["O", 0.948, 0.3147, 0.2198], ["P", 0.3113, 0.1492, 0.0088], ["O", 0.724, 0.3182, 0.0694], ["O", 0.7106, 0.7032, 0.0218], ["O", 0.3333, 0.2724, 0.0419], ["O", 0.7472, 0.2242, 0.8786], ["O", 0.9652, 0.5705, 0.3562], ["O", 0.805, 0.502, 0.6934], ["O", 0.9487, 0.3533, 0.7033], ["Si", 0.2398, 0.3646, 0.0727], ["O", 0.6956, 0.9944, 0.2901], ["O", 0.4128, 0.0872, 0.051], ["O", 0.3788, 0.6119, 0.4926], ["O", 0.9547, 0.1332, 0.3332], ["O", 0.6452, 0.2027, 0.5155], ["O", 0.1918, 0.5587, 0.5686]]}, "structure_after_r2scan": {"lattice_angstrom": [[12.044, 0.033, 0.172], [0.033, 12.305, -0.0], [0.172, -0.0, 12.527]], "sites_fractional": [["O", 0.6354, 0.9491, 0.5121], ["O", 0.3623, 0.442, 0.576], ["O", 0.6578, 0.3089, 0.2714], ["O", 0.9205, 0.4775, 0.5322], ["Si", 0.2322, 0.0004, 0.7035], ["Si", 0.4862, 0.0918, 0.1597], ["P", 0.859, 0.5326, 0.4285], ["Si", 0.6154, 0.7921, 0.0539], ["O", 0.2584, 0.4733, 0.0087], ["O", 0.994, 0.281, 0.4653], ["O", 0.0537, 0.1397, 0.9404], ["Si", 0.7098, 0.3353, 0.9393], ["O", 0.5144, 0.9653, 0.18], ["O", 0.9164, 0.6905, 0.0553], ["O", 0.7819, 0.331, 0.5876], ["Si", 0.7925, 0.1286, 0.8035], ["P", 0.5684, 0.3949, 0.3133], ["O", 0.3, 0.9112, 0.7743], ["O", 0.2556, 0.0023, 0.3839], ["P", 0.8813, 0.4129, 0.6312], ["O", 0.0034, 0.1421, 0.1448], ["P", 0.9251, 0.1964, 0.2302], ["O", 0.2873, 0.1193, 0.6848], ["Si", 0.5395, 0.275, 0.511], ["O", 0.1252, 0.3053, 0.0624], ["O", 0.2852, 0.6796, 0.989], ["Si", 0.1939, 0.5893, 0.0225], ["O", 0.8429, 0.6344, 0.8622], ["O", 0.6451, 0.5577, 0.8146], ["O", 0.7648, 0.5985, 0.464], ["O", 0.9243, 0.1276, 0.785], ["O", 0.7405, 0.1538, 0.6855], ["O", 0.8363, 0.8413, 0.9212], ["Si", 0.9609, 0.4494, 0.2803], ["O", 0.4551, 0.3384, 0.2875], ["O", 0.8224, 0.0203, 0.0255], ["O", 0.0718, 0.5692, 0.9688], ["O", 0.5071, 0.3059, 0.6323], ["O", 0.7951, 0.4283, 0.8975], ["Si", 0.0952, 0.1771, 0.054], ["Si", 0.6951, 0.2402, 0.1661], ["Si", 0.4071, 0.382, 0.6807], ["O", 0.4109, 0.1358, 0.2571], ["O", 0.5018, 0.8896, 0.7125], ["O", 0.0427, 0.0747, 0.5037], ["O", 0.2997, 0.8119, 0.4588], ["O", 0.5747, 0.3809, 0.439], ["O", 0.6505, 0.904, 0.9878], ["Si", 0.0079, 0.5986, 0.086], ["O", 0.1132, 0.0168, 0.7647], ["Si", 0.2126, 0.3899, 0.3201], ["Si", 0.3802, 0.7367, 0.5316], ["O", 0.2602, 0.4086, 0.1988], ["O", 0.3509, 0.7531, 0.6581], ["O", 0.7481, 0.0076, 0.8405], ["O", 0.5847, 0.38, 0.9152], ["O", 0.5801, 0.5041, 0.2721], ["Si", 0.414, 0.6901, 0.9526], ["P", 0.4006, 0.8331, 0.7444], ["O", 0.3109, 0.3109, 0.7404], ["O", 0.4436, 0.2099, 0.4521], ["Si", 0.8282, 0.7146, 0.9638], ["O", 0.4554, 0.4638, 0.7661], ["P", 0.9782, 0.1638, 0.4607], ["O", 0.8416, 0.4289, 0.3548], ["O", 0.2766, 0.4702, 0.4017], ["O", 0.5966, 0.1602, 0.1354], ["Si", 0.5385, 0.4917, 0.8608], ["O", 0.131, 0.6289, 0.1354], ["O", 0.3016, 0.1384, 0.894], ["O", 0.2569, 0.2671, 0.3461], ["Si", 0.0543, 0.1269, 0.8122], ["P", 0.5375, 0.8959, 0.4748], ["O", 0.2133, 0.1151, 0.0789], ["O", 0.4709, 0.5718, 0.9412], ["P", 0.7605, 0.2066, 0.5757], ["O", 0.1258, 0.2263, 0.7596], ["O", 0.2078, 0.2717, 0.5723], ["O", 0.5074, 0.7783, 0.5135], ["Si", 0.7765, 0.5309, 0.8183], ["P", 0.6076, 0.9133, 0.2502], ["O", 0.6331, 0.8086, 0.182], ["P", 0.2955, 0.9395, 0.4725], ["P", 0.7689, 0.9483, 0.9504], ["P", 0.2839, 0.5211, 0.5149], ["O", 0.425, 0.9646, 0.4966], ["O", 0.805, 0.1716, 0.1992], ["O", 0.2332, 0.9495, 0.5835], ["O", 0.5353, 0.8705, 0.3486], ["P", 0.2279, 0.2343, 0.68], ["O", 0.085, 0.4161, 0.3182], ["O", 0.4117, 0.7548, 0.8402], ["Si", 0.3859, 0.234, 0.3388], ["O", 0.846, 0.1432, 0.5113], ["O", 0.953, 0.5061, 0.1605], ["O", 0.4886, 0.7613, 0.0322], ["O", 0.9425, 0.3163, 0.2253], ["P", 0.3172, 0.1526, 0.0077], ["O", 0.7232, 0.3173, 0.0657], ["O", 0.7029, 0.7004, 0.0138], ["O", 0.3386, 0.2738, 0.0457], ["O", 0.7396, 0.2217, 0.8793], ["O", 0.9578, 0.5735, 0.3577], ["O", 0.811, 0.499, 0.6961], ["O", 0.9583, 0.3512, 0.6944], ["Si", 0.2438, 0.3661, 0.08], ["O", 0.6995, 0.9833, 0.2754], ["O", 0.4166, 0.0876, 0.0507], ["O", 0.3711, 0.6149, 0.4906], ["O", 0.9473, 0.1342, 0.3336], ["O", 0.6507, 0.1983, 0.5172], ["O", 0.183, 0.5561, 0.571]]}, "run_times": ["r²SCAN and HSE06 on the channel in our DFT code, 2 runs (3 to 12 atoms): 22 to 28 s each on 16 vCPUs (AMD EPYC, Intel Xeon).", "melt, quench and vibrations of the glass with PET-MAD, 6 runs (112 atoms): 1,747 to 2,928 s each on 4 vCPUs (AMD EPYC).", "r²SCAN relaxation of the glass in our DFT code, 6 runs (112 atoms): 203 to 771 s each on 16 vCPUs (AMD EPYC, Intel Xeon).", "levels of the glass in our DFT code, once with HSE06 and twice with dielectric-dependent PBE0, 6 runs (112 atoms): 220 to 717 s each on 16 vCPUs (AMD EPYC, Intel Xeon).", "melt and quench of the film with PET-MAD, 16 runs (140 atoms): 918 to 2,385 s each on 4 vCPUs (AMD EPYC, Intel Xeon).", "relaxation of the sheet on the film with PET-MAD and D3, 16 runs (176 atoms): 372 to 1,249 s each on 4 vCPUs (AMD EPYC, Intel Xeon).", "r²SCAN+rVV10 relaxation of the stack in our DFT code, 16 runs (176 atoms): 63 to 156 s each on 16 vCPUs (AMD EPYC)."]}